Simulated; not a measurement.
{"formula": "Hg3Te2Br2", "space_group": "I2_13", "property": "electric field gradients and quadrupole couplings", "method": {"name": "r²SCAN+rVV10", "program": "dft", "known_error": "These runs use's own PAW data, which differ from the ground state's."}, "notes": ["The gradients are for atoms at rest. Vzz is the tensor's principal value of largest size. A coupling is the size of eQVzz/h, for the isotope's tabulated quadrupole moment Q (Stone, IAEA, INDC(NDS)-0833, 2021).", "Spin–orbit coupling is left out, which can move the gradients at and beside Hg and Te. In our tests it moved some heavy elements' by next to nothing, and Bi's in Bi₂Se₃ by over half.", "We haven't compared a gradient at Hg with measurement, so the known error doesn't cover it.", "The remaining notes are on the crystal's structure and ground state.", "The gap in r²SCAN+rVV10 is typically 20 to 30% too narrow, by our tests."], "values": {"sites": {"Hg": {"Vzz_1e21_V_per_m2": -49.4, "asymmetry": 0.23, "Vzz_axis": "towards a neighbouring Te", "isotope": "201Hg", "quadrupole_coupling_size_MHz": 462, "highest_NQR_line_MHz": 233}, "Te": {"Vzz_1e21_V_per_m2": -12.8, "asymmetry": 0.0}, "Br": {"Vzz_1e21_V_per_m2": -7.66, "asymmetry": 0.0, "isotope": "79Br", "quadrupole_coupling_size_MHz": 57.2, "highest_NQR_line_MHz": 28.6}}}, "structure": {"cell": {"a": 9.574}, "sites": [["Hg", "12b", 0.3084, 0, 0.25], ["Te", "8a", 0.2794, 0.2794, 0.2794], ["Br", "8a", 0.0199, 0.0199, 0.0199]], "relaxed_in": "r²SCAN+rVV10", "starting_structure": "a measured one from the Crystallography Open Database"}, "ground_state": {"method": "r²SCAN+rVV10", "program": "dft", "energy_above_hull_meV_per_atom": 0, "magnetic_order": "none"}, "run_times": {"this_property": ["r²SCAN+rVV10 single point with electric field gradients (14 atoms, 5×5×5 k-mesh): 34 s on 4 vCPUs (Intel Xeon)."]}}